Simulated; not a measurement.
{"formula": "MgPd7Au4", "space_group": "P-1", "property": "Mössbauer parameters", "of": {"nucleus": "197Au"}, "method": {"name": "r²SCAN", "program": "dft", "known_error": "Those of linear gold(I) were 11 to 38% too small, and those of square-planar gold(III) up to 1.9 mm/s off, most of all where the measured one is near zero."}, "notes": ["Spin–orbit coupling is left out, which can move the gradients at and beside Au. In our tests it moved some heavy elements' by next to nothing, and Bi's in Bi₂Se₃ by over half."], "caution": "Some of these results are doubtful; see the notes after them.", "structure": {"cell": {"a": 4.886, "b": 5.631, "c": 7.471, "alpha": 78.52, "beta": 71.14, "gamma": 89.81}, "sites": [["Mg", "1a", 0, 0, 0], ["Pd", "1c", 0, 0.5, 0], ["Pd", "2i", 0.1689, 0.9183, 0.3284], ["Pd", "2i", 0.33, 0.3293, 0.6714], ["Pd", "2i", 0.4995, 0.2478, 0.9996], ["Au", "2i", 0.1696, 0.4203, 0.3304], ["Au", "2i", 0.3306, 0.8335, 0.6697]], "relaxed_in": "r²SCAN", "starting_structure": "a calculated one from the Alexandria database"}, "values": {"sites": {"Au1": {"isomer_shift_mm_per_s": null, "quadrupole_splitting_mm_per_s": 0.14, "Vzz_1e21_V_per_m2": 1.22, "asymmetry": 0.78, "Vzz_axis": "at 55° to its shortest bond (to Pd)"}, "Au2": {"isomer_shift_mm_per_s": null, "quadrupole_splitting_mm_per_s": 0.56, "Vzz_1e21_V_per_m2": 5.16, "asymmetry": 0.44, "Vzz_axis": "along its bonds to Mg and Pd"}}}, "ground_state": {"method": "r²SCAN", "program": "dft", "energy_above_hull_meV_per_atom": 6, "magnetic_order": "none"}, "notes_on_the_results": {"notes": ["The parameters are for atoms at rest. Velocities are for the γ ray of 77.3 keV. The splitting has the sign of eQVzz, for the ground level's tabulated quadrupole moment Q of +547 mb (Stone, IAEA, INDC(NDS)-0833, 2021). A site's number counts its element's sites in the structure's order.", "At Au1 the isomer shift comes out as +0.74 mm/s.", "At Au1, a coarser mesh of k-points changes the quadrupole splitting by 0.02 mm/s.", "At Au2 the isomer shift comes out as +0.87 mm/s.", "By Löwdin's projections in the DFT code, Au1's d orbitals hold 9.72 electrons, and dxy + dx²−y² − (dxz + dyz)/2 − dz² is 0.00, with z along the axis of Vzz; Au2's d orbitals hold 9.75 electrons, and dxy + dx²−y² − (dxz + dyz)/2 − dz² is −0.01, with z along the axis of Vzz. These counts move charge from anions to cations, so they compare only between sites with like neighbours, and to about 0.03 electron. A positive imbalance makes Vzz more positive, but uneven p orbitals, which aren't counted, often outweigh it.", "The isomer shift is against a source in Pt, from the density at the nucleus by a straight line that is fitted to the measured shifts of 12 sites. It misses those by nearly a fifth of their range, so the shift isn't given as a value."]}, "run_times": {"this_property": ["r²SCAN single point with electric field gradients (12 atoms, 1,056 k-points): 1.9 min on 16 vCPUs (Intel Xeon).", "r²SCAN single point with electric field gradients on a coarser k-mesh as a check (12 atoms, 480 k-points): 52 s on 16 vCPUs (Intel Xeon).", "r²SCAN single point (12 atoms, 480 k-points): 47 s on 16 vCPUs (Intel Xeon).", "Together these used 56 vCPU-minutes."]}}